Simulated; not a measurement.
{"material": "amorphous In₆₀Zn₂₅W₁₅ oxide", "family": "amorphous oxide semiconductors", "design": {"base": "In", "second": "Zn", "second_percent": 25, "third": "W", "third_percent": 15, "fourth": null, "fourth_percent": 0}, "nominal_atomic_percent": {"In": 23.08, "O": 61.54, "W": 5.77, "Zn": 9.62}, "method": "One cell of this glass, which learned potentials quenched from the melt and DFT then relaxed. One cell's values scatter about the glass's. Springs kept the hot anions from pairing. So fast a quench leaves more disorder than a real glass has, and the composition may really crystallise or unmix. VASP then calculated the cells in r²SCAN+rVV10 at one k-point, without spin. A cell counts as relaxed if no force is over 0.15 eV/Å. A learned potential proposes how the ions follow a strain or a field, and directions in which it slides are pinned. That can leave one cell's modulus a fifth too high. The moduli are Voigt's averages, an upper bound. Neighbours are counted within 1.32 times the cation's usual distance to its three nearest anions, and their means are over the cations. The mean bond length averages each kind of bond's median. The formation energy is from the elements' crystals and molecules, whose runs had their own cutoff and k-meshes, with no correction. The electrons' responses are plain r²SCAN's. ε∞ is from our DFT code, by perturbation theory on a 3×3×3 mesh, with the cells as VASP had relaxed them. The ions' part of κ is VASP's, with Born charges from a finite field at one k-point. The spectrum is VASP's, of independent electrons on a 3×3×3 mesh, with the empty bands raised by HSE06's shift. Tauc's line is fitted where α is 30,000 to 200,000 per cm, and no gap is given where it ends well below the cells' lowest transitions. The index is at 633 nm, from our DFT code's ε∞, with that spectrum's dispersion.", "check_against_measurements": {"summary": "Against measurements on dense films and bulk glasses of oxides and oxynitrides, this method's mean error, and its root-mean-square error in a change, were: density 1% low and 5% (45 cases); Young's modulus 18% low and 21% (29 cases); index 1% high and 3% (34 cases); dielectric constant κ 3% low and 37% (76 cases); Tauc gap 13% low and 23% (31 cases, and 1 with no value). Over amorphous materials of all sorts, they were 1% high and 2% for 50 bond lengths, and 1% high and 13% for 53 coordination numbers. No formation energy or thermal conductivity was compared. Those cases had ε∞ from VASP's finite field at one k-point, so the index and κ with our DFT code's ε∞ haven't been compared with measurements.", "properties": {"density": {"bar": "met", "least_change_taken_as_resolved": "12%"}, "Young's modulus": {"bar": "missed, with an error in a change of 21% (23% among films), against a bar of 11% and 64% for predicting no change", "least_change_taken_as_resolved": "26%"}, "refractive index": {"bar": "missed, with an error in a change of 4.1% among films, against a bar of 3.5% and 19% for predicting no change", "least_change_taken_as_resolved": "7%"}, "dielectric constant κ": {"bar": "missed, with an error in a change of 37% (45% among films), against a bar of 15% and 90% for predicting no change", "least_change_taken_as_resolved": "57%"}, "mean bond length": {"bar": "missed, with an error in a change of 2.7% among films, against a bar of 2% and 22% for predicting no change", "least_change_taken_as_resolved": "4%"}, "mean coordination number": {"bar": "missed, with an error in a change of 13% (15% among films), against a bar of 10% and 69% for predicting no change", "least_change_taken_as_resolved": "17%"}}}, "atoms_in_the_cell": {"In": 24, "O": 64, "W": 6, "Zn": 10}, "density_g_per_cm3": 6.686, "youngs_modulus_gpa": 95.552, "mean_coordination": 5.25, "mean_bond_length_angstrom": 2.082, "formation_energy_ev_per_atom": -1.84, "static_dielectric_constant": 15.817, "refractive_index": 2.133, "tauc_gap_ev": 2.856, "bulk_modulus_gpa": 96.973, "shear_modulus_gpa": 35.766, "electronic_dielectric_constant": 4.314, "hse06_gap_between_levels_at_gamma_ev": 2.555, "failures": [], "structure_from_the_learned_potential": {"cubic_cell_side_angstrom": 11.161, "positions_angstrom": {"In": [[9.591, 3.872, 3.537], [8.681, 5.355, 0.86], [3.728, 1.372, 4.448], [10.715, 9.651, 6.039], [2.598, 11.06, 7.558], [0.322, 4.651, 6.245], [5.364, 6.534, 6.237], [7.38, 5.96, 9.073], [0.5, 1.566, 3.9], [9.424, 10.211, 3.013], [1.573, 9.812, 2.657], [7.215, 7.921, 3.739], [6.881, 0.915, 3.657], [4.787, 9.824, 2.328], [7.576, 9.791, 6.257], [2.143, 7.629, 7.677], [1.259, 6.494, 0.67], [9.087, 1.527, 6.082], [6.437, 4.183, 4.253], [10.692, 7.072, 3.247], [5.662, 0.709, 7.538], [9.885, 1.601, 0.722], [10.643, 9.654, 0.026], [5.251, 7.131, 0.429]], "O": [[4.995, 10.948, 4.152], [1.528, 6.2, 3.948], [9.951, 8.562, 8.777], [6.886, 10.173, 8.26], [7.039, 0.787, 6.009], [8.999, 8.139, 2.695], [8.486, 0.731, 2.043], [6.026, 7.122, 8.131], [1.778, 4.783, 10.627], [0.44, 3.778, 8.194], [7.805, 1.025, 10.306], [1.382, 9.476, 6.987], [5.107, 9.123, 10.775], [6.075, 8.447, 5.481], [0.275, 2.671, 10.671], [3.487, 7.539, 6.057], [0.316, 6.606, 7.148], [3.078, 10.272, 1.127], [2.437, 2.88, 3.586], [0.988, 1.139, 7.971], [2.145, 4.838, 1.939], [9.054, 8.375, 5.712], [4.422, 10.201, 7.104], [9.344, 10.814, 7.169], [7.605, 10.118, 4.018], [10.723, 2.884, 5.288], [7.157, 3.918, 8.955], [4.346, 5.237, 3.661], [7.069, 6.297, 11.096], [8.072, 2.669, 4.497], [9.518, 6.079, 10.142], [9.016, 5.988, 7.691], [0.832, 6.959, 9.667], [2.328, 4.426, 5.628], [3.769, 1.594, 6.546], [10.595, 5.617, 1.695], [5.843, 0.317, 1.599], [5.584, 1.783, 9.296], [9.44, 2.236, 8.131], [3.36, 3.117, 8.817], [0.452, 8.734, 4.279], [10.938, 2.695, 2.29], [3.12, 7.59, 0.375], [3.284, 8.924, 3.563], [3.468, 8.468, 8.975], [7.897, 4.712, 2.669], [8.618, 9.658, 10.954], [8.652, 3.317, 0.027], [5.795, 8.019, 2.233], [0.482, 8.233, 1.525], [10.224, 0.182, 4.67], [3.328, 11.048, 9.598], [10.378, 0.499, 10.055], [4.601, 5.324, 10.444], [1.999, 0.231, 4.092], [7.1, 6.102, 4.924], [6.002, 3.118, 0.444], [10.15, 5.544, 4.761], [5.364, 2.474, 3.496], [1.355, 9.408, 10.363], [5.33, 4.432, 6.142], [3.22, 2.307, 0.654], [3.01, 5.727, 8.112], [11.059, 10.885, 1.786]], "W": [[11.053, 2.178, 8.921], [2.661, 4.747, 3.71], [10.405, 6.877, 8.771], [7.065, 2.69, 10.27], [3.136, 9.4, 10.593], [3.19, 4.739, 9.562]], "Zn": [[3.839, 1.635, 10.185], [4.38, 9.399, 5.3], [2.187, 7.843, 4.703], [1.538, 3.174, 1.006], [4.83, 2.079, 1.624], [8.787, 6.472, 5.856], [5.446, 8.923, 8.664], [7.365, 10.837, 0.618], [8.704, 10.637, 9.122], [3.76, 3.544, 6.738]]}}, "structure_relaxed_by_dft": {"cubic_cell_side_angstrom": 11.12, "positions_angstrom": {"In": [[9.567, 3.87, 3.496], [8.651, 5.358, 0.863], [3.705, 1.368, 4.423], [10.676, 9.616, 6.022], [2.587, 11.04, 7.5], [0.334, 4.623, 6.226], [5.323, 6.492, 6.209], [7.347, 5.946, 9.031], [0.49, 1.545, 3.872], [9.384, 10.155, 2.974], [1.565, 9.772, 2.635], [7.187, 7.869, 3.733], [6.858, 0.908, 3.627], [4.768, 9.783, 2.305], [7.54, 9.758, 6.217], [2.149, 7.605, 7.686], [1.276, 6.472, 0.676], [9.049, 1.533, 6.05], [6.429, 4.159, 4.26], [10.649, 7.037, 3.254], [5.639, 0.71, 7.505], [9.84, 1.57, 0.69], [10.598, 9.591, 11.114], [5.224, 7.11, 0.431]], "O": [[4.971, 10.907, 4.129], [1.507, 6.172, 3.944], [9.933, 8.535, 8.78], [6.866, 10.143, 8.226], [7.003, 0.799, 5.966], [8.958, 8.078, 2.666], [8.45, 0.731, 2.034], [5.977, 7.087, 8.1], [1.719, 4.749, 10.585], [0.427, 3.779, 8.173], [7.815, 1.028, 10.288], [1.378, 9.437, 6.974], [5.098, 9.143, 10.8], [6.045, 8.403, 5.468], [0.277, 2.62, 10.611], [3.47, 7.511, 6.051], [0.324, 6.583, 7.112], [3.051, 10.298, 1.126], [2.408, 2.876, 3.565], [0.947, 1.134, 7.846], [2.199, 4.857, 1.922], [9.024, 8.333, 5.696], [4.409, 10.153, 7.07], [9.306, 10.778, 7.129], [7.567, 10.062, 3.987], [10.698, 2.864, 5.267], [7.115, 3.912, 8.893], [4.354, 5.245, 3.706], [7.05, 6.301, 11.04], [8.054, 2.67, 4.466], [9.559, 6.063, 10.156], [9.0, 5.947, 7.689], [0.895, 6.95, 9.605], [2.338, 4.41, 5.62], [3.752, 1.579, 6.517], [10.564, 5.551, 1.734], [5.802, 0.342, 1.592], [5.589, 1.753, 9.283], [9.367, 2.234, 8.1], [3.345, 3.073, 8.794], [0.435, 8.713, 4.255], [10.904, 2.68, 2.259], [3.108, 7.604, 0.423], [3.264, 8.868, 3.527], [3.497, 8.418, 8.981], [7.845, 4.702, 2.652], [8.572, 9.612, 10.933], [8.638, 3.324, 0.014], [5.766, 7.966, 2.24], [0.457, 8.197, 1.508], [10.167, 0.175, 4.637], [3.324, 11.019, 9.532], [10.36, 0.461, 9.965], [4.543, 5.315, 10.433], [1.985, 0.21, 4.104], [7.079, 6.067, 4.925], [5.994, 3.151, 0.446], [10.112, 5.51, 4.753], [5.342, 2.475, 3.495], [1.358, 9.382, 10.313], [5.349, 4.388, 6.159], [3.199, 2.352, 0.656], [2.997, 5.68, 8.066], [11.021, 10.855, 1.754]], "W": [[10.999, 2.15, 8.862], [2.666, 4.739, 3.707], [10.394, 6.839, 8.749], [7.05, 2.695, 10.228], [3.136, 9.396, 10.565], [3.148, 4.702, 9.533]], "Zn": [[3.829, 1.619, 10.178], [4.354, 9.356, 5.264], [2.162, 7.823, 4.712], [1.489, 3.18, 1.019], [4.81, 2.12, 1.623], [8.76, 6.432, 5.853], [5.421, 8.901, 8.589], [7.289, 10.792, 0.585], [8.672, 10.597, 9.078], [3.76, 3.526, 6.733]]}}, "run_times": ["r²SCAN response to a field in our DFT code, 4 runs (104 atoms): 32 to 40 s each on one H100."]}